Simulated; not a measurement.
{"formula": "GaPSe4", "space_group": "C222_1", "property": "band gap", "method": {"name": "HSE06, without phonons or spin–orbit coupling, but for the values that name the coupling", "program": "dft", "known_error": "In our tests on 150 semiconductors to which it gave 1 to 4 eV, HSE06 missed the measured gap by 0.3 eV on average, and was up to about 1 eV too narrow in ionic ones."}, "notes": ["HSE06's band edges were sought on its k-mesh, at points where the ground state's bands lie at or near their edges, and where its own levels pointed to a narrower gap. So a place that symmetry doesn't fix is usually taken from those bands, and is only rough.", "Coordinates of k are in the reciprocal axes of the conventional cell."], "structure": {"cell": {"a": 8.582, "b": 8.663, "c": 8.247}, "sites": [["Ga", "4a", 0.1717, 0, 0], ["P", "4b", 0, 0.3379, 0.25], ["Se", "8c", 0.0226, 0.2102, 0.4797], ["Se", "8c", 0.2119, 0.4882, 0.2358]], "relaxed_in": "r²SCAN+rVV10", "starting_structure": "a calculated one from the Alexandria database"}, "values": {"band_gap_eV": 1.9, "gap_type": "indirect", "valence_top_at": "Γ", "conduction_bottom_at": "near k = (0, 0.79, 0)", "least_direct_gap_eV": 2.41, "least_direct_gap_at": "near k = (0, 0.79, 0)", "band_gap_with_spin_orbit_eV": 1.88}, "ground_state": {"method": "r²SCAN+rVV10", "program": "dft", "energy_above_hull_meV_per_atom": 51, "band_gap_eV": 1.32, "magnetic_order": "none"}, "notes_on_the_results": {"notes": ["The gap with spin–orbit coupling is HSE06's, less the 0.02 eV that the coupling takes from the gap in r²SCAN on this structure.", "The remaining notes are on the crystal's structure and ground state.", "The crystal lies 51 meV per atom above another structure of this formula, one built by analogy with a form of GaPS₄, in space group P2_1/c."]}, "run_times": {"this_property": ["HSE06 single point with band energies (12 atoms, 64 k-points, bands at 3 k-points): 58 s on 16 vCPUs (Intel Xeon).", "r²SCAN single point, 2 runs (12 atoms): 15 s (32 k-points) and 38 s (144 k-points) on 4 vCPUs (Intel Xeon).", "r²SCAN single point with band energies (12 atoms, 32 k-points, bands at 59 k-points): 12 s on 16 vCPUs (Intel Xeon).", "r²SCAN single point with band energies (12 atoms, 32 k-points, bands at 12 k-points): 18 s on 4 vCPUs (Intel Xeon).", "r²SCAN+SOC single point with band energies (12 atoms, 32 k-points, with a search for the band edges over many further k-points): 88 s on 16 vCPUs (Intel Xeon).", "Together these used 47 vCPU-minutes.", "Of these, the runs added for a study of the band edges with spin–orbit coupling (methods run: r²SCAN, r²SCAN+SOC) used 31 vCPU-minutes.", "A calculation may also rest on runs that weren't added for it."]}}